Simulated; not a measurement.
{"material": "amorphous Si₄₄Al₃₄Mg₂₂ oxide", "family": "silicate, aluminate and oxynitride glasses", "design": {"Al": 34, "Mg": 22, "Sr": 0, "La": 0, "Y": 0, "Sc": 0, "Ta": 0, "Ti": 0, "nitrogen": 0}, "nominal_atomic_percent": {"Si": 16.86, "Al": 13.03, "Mg": 8.43, "O": 61.69}, "method": "A learned potential (a NEP fitted to r²SCAN) cooled 16 melts of about 399 atoms from 3728 K at 7 K/ps in LAMMPS. Anions were kept from pairing in the melts, and any percentage of N in the name is of the anions. The densities and neighbours are the potential's, at 300 K, over the 16 that stayed amorphous. The mean coordination counts the anions around a cation, which lie within 2.4 Å of Al, 2.7 Å of Mg and 2.1 Å of Si. The neighbours are counted in the same way. The rest are means over small cells, which the potential quenched faster. r²SCAN in the DFT code relaxed the atoms without spin, in a cell whose volume the potential had set, and HSE06 was run on the result. A gap lies between a cell's highest filled and lowest empty levels at Γ, so tail and defect states count. The formation energy is from the elements' crystals and O₂ and N₂ molecules, with no correction. The quench is many orders of magnitude faster than any real melt's, and the glass has no hydrogen or pores, so a deposited film may be denser or lighter. This composition may crystallise or unmix when it is really melted.", "check_against_measurements": {"summary": "This method's density was compared with 56 measurements on bulk silicate, aluminate and oxynitride glasses, of which 23 were new after the potential's last refit. It was 4% low on average and 11% low at worst, in the only glass with Ta, and a change between two glasses was off by 3.7% (root mean square). Only one glass had Ti, and every one with nitrogen also had Mg, Sr, Sc, Y or La. The number density is the same quantity over the known mean mass, so it has the same errors. No deposited film was compared, and nor was any gap, formation energy or coordination number.", "properties": {"density": {"bar": "met", "least_change_taken_as_resolved": "8%"}, "number density": {"bar": "met", "least_change_taken_as_resolved": "8%"}}}, "density_g_per_cm3": {"mean": 2.582, "standard_error": 0.01}, "atoms_per_nm3": {"mean": 77.111, "standard_error": 0.308}, "mean_coordination": {"mean": 4.272, "standard_error": 0.013}, "formation_energy_ev_per_atom": {"mean": -2.984, "standard_error": 0.006}, "r2scan_gap_ev": {"mean": 4.286, "standard_error": 0.201}, "hse06_gap_ev": {"mean": 5.388, "standard_error": 0.206}, "each_glass_density_g_per_cm3": [2.538, 2.533, 2.62, 2.612, 2.59, 2.642, 2.608, 2.557, 2.571, 2.519, 2.586, 2.664, 2.609, 2.546, 2.55, 2.573], "neighbours": {"Al": {"O": {"number": 4.227, "distance_angstrom": 1.798}}, "Mg": {"O": {"number": 4.872, "distance_angstrom": 2.105}}, "Si": {"O": {"number": 4.006, "distance_angstrom": 1.632}}}, "small_cells": {"asked": 6, "relaxed": 6, "with_hse06": 6, "whose_relaxation_ended_early": 0, "with_crystalline_order": 0}, "run_times": ["a learned potential's quench at 7 K/ps in LAMMPS, 4 melts to a run, 4 runs (397 to 402 atoms): 4,664 to 4,735 s each on 4 vCPUs (AMD EPYC).", "a learned potential's quench of 6 small cells in LAMMPS (78 atoms): 247 s on 4 vCPUs (AMD EPYC).", "r²SCAN relaxation, 6 runs (76 to 81 atoms): 17 to 38 s each on 16 vCPUs (AMD EPYC).", "r²SCAN single point, 6 runs (76 to 81 atoms): 9 to 11 s each on 16 vCPUs (AMD EPYC).", "HSE06 single point, 6 runs (76 to 81 atoms): 19 to 29 s each on 16 vCPUs (AMD EPYC, Intel Xeon)."]}